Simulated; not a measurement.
{"formula": "La2CoIr3As4", "space_group": "P-4m2", "property": "magnetic ground state among collinear orders", "method": {"name": "r²SCAN", "program": "dft", "known_error": "On metals of V to Ni other than oxides and halides in our tests, it told rightly whether a magnet has a net moment or is an antiferromagnet in 82 of 96, made strong magnets' net moments 14% too large on average, and gave moments to 13 of 22 that have no magnetic order. Its competing phases and elements may have used any of our builds. Put on one zero, their energies agreed within 0.13 meV per atom in nine of ten, but about one magnetic run in fifty ended in another state."}, "notes": ["The moments are spins alone, and a site's is that within a sphere whose radius is about 0.4 of its atom's shortest bond.", "The values with spin–orbit coupling rest on a further run, with no atom moved and the spins started along c. All the others leave it out.", "r²SCAN puts the magnetic metals Cr, Fe and Co too low in energy beside many of their compounds, so one that has been made can seem unstable, most of all where that element is among its competing phases.", "Plain r²SCAN's moments in the antiferromagnetic metals that we tested were about right where the measured ones are large, but 1 to 2 μB too high where those are about 2 μB or less. Plain r²SCAN also gives moments, small or large, to many metals that have no magnetic order."], "caution": "Some of these results are doubtful; see the notes after them.", "values": {"magnetic_order": "antiferromagnetic", "kind_of_order_is_decided_in_this_method": true, "net_moment_μB_per_formula_unit": 0.0, "site_moments_μB": {"Co": [1.53, -1.53]}, "with_spin_orbit": {"sizes_of_spin_moments_μB": {"Co": 1.52}}, "without_it_on_the_same_k_points": {"sizes_of_spin_moments_μB": {"Co": 1.54}}, "list_of_orders": [{"order": "spins opposed in all of the Co–Co pairs at 4.37 Å and half at 9.73 Å", "energy_meV_per_magnetic_atom": -35}, {"order": "the ground state's order (spins opposed in all of the Co–Co pairs at 4.37 Å and all at 9.73 Å)", "energy_meV_per_magnetic_atom": -27}, {"order": "spins opposed in all of the Co–Co pairs at 4.37 Å and none at 9.73 Å", "energy_meV_per_magnetic_atom": -27}, {"order": "parallel spins", "energy_meV_per_magnetic_atom": 0}]}, "structure": {"cell": {"a": 4.362, "c": 9.753}, "sites": [["La", "2g", 0, 0.5, 0.2526], ["Co", "1a", 0, 0, 0], ["Ir", "1b", 0.5, 0.5, 0], ["Ir", "2g", 0, 0.5, 0.6157], ["As", "1c", 0.5, 0.5, 0.5], ["As", "1d", 0, 0, 0.5], ["As", "2g", 0, 0.5, 0.8725]], "relaxed_in": "r²SCAN", "starting_structure": "a calculated one from the Alexandria database"}, "ground_state": {"method": "r²SCAN", "program": "dft", "energy_above_hull_meV_per_atom": 39}, "notes_on_the_results": {"notes": ["By their coarse meshes of k-points, the list's energies can be several meV off.", "Spins are opposed in all of the Co–Co pairs at 4.36 Å and in none at 6.17 Å. The spins form alternating (111) layers, 2.9 Å apart.", "This is the lowest state found from eight collinear starts. The list's distances and energies, per Co, are from rougher runs with fewer k-points, on the structure relaxed from parallel spins. With the two compared states relaxed and with the full k-points, this state lies 35 meV per Co below parallel spins. The order that is lowest in the list ends 1.3 meV per Co above this one. The list leaves out further states, from +8.0 up."]}}